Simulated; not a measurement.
{"formula": "BiNi2FeO6", "space_group": "R3", "property": "dielectric response", "method": {"name": "r²SCAN+U (U = 2.4 eV on Ni and 2.5 eV on Fe) finite displacements for the vibrations and the Born charges, by forces and Berry phases, and HSE06 perturbation theory for the electronic permittivity, at 0 K, in its magnetic order", "program": "dft", "known_error": "In our tests of this method on magnetic insulators in which HSE06 gave a value, most of them with a U, the electronic permittivity was typically 5% from the measured one (12 crystals, whose mean errors reached 10%), and the static one typically 7% (15, many measured at room temperature, whose mean errors reached 21%)."}, "notes": ["Perturbation theory here doesn't take r²SCAN with spin, so the electronic permittivity is HSE06's, on the same structure.", "r²SCAN can greatly overstate the polar distortion of a salt of Pb or Bi, and the frequencies and the static permittivity may then be well off.", "The indices and the reflectance, at normal incidence, hold well below the gap and above the vibrations, and the polarisability is by Clausius and Mossotti's relation. A single permittivity is a mean over directions, and the single index and the reflectance follow from the mean electronic permittivity. The principal indices are listed lowest first, and the birefringence is their spread.", "Tensors have x along a and y in the plane of a and b, and a Born tensor is that of the atom at its site's listed position, with a row for each direction of the field. An element's sites are numbered in the structure's order.", "The listed frequencies are harmonic, at Γ and transverse, with each degenerate set given once. Stability away from Γ wasn't calculated.", "The static permittivity is for a cell that keeps its shape, so it leaves out any part from a piezoelectric strain.", "The values leave out spin–orbit coupling.", "The remaining notes are on the crystal's structure and ground state.", "A non-collinear magnetic order, of which none was calculated, may be lower.", "In our tests on oxides, the gap in r²SCAN with a U missed measured ones by 0.5 eV on average, and was about as often too wide as too narrow.", "r²SCAN+U can choose the wrong magnetic order, or give one to a crystal that really has none."], "caution": "Some of these results are doubtful; see the notes after them.", "values": {"static_permittivity": 14.7, "electronic_permittivity": 5.78, "ionic_permittivity": 8.9, "refractive_index": 2.41, "principal_refractive_indices": [2.37, 2.422, 2.422], "birefringence": 0.052, "reflectance_below_the_gap": 0.17, "electronic_polarisability_Å3_per_formula_unit": 16.1, "static_permittivity_tensor": [[14.1, 0, 0], [0, 14.1, 0], [0, 0, 15.8]], "electronic_permittivity_tensor": [[5.87, 0, 0], [0, 5.87, 0], [0, 0, 5.62]], "born_charges_e": [{"site": "Bi", "mean": 4.94, "tensor": [[4.89, -0.64, 0], [0.64, 4.89, 0], [0, 0, 5.03]]}, {"site": "Ni1", "mean": 1.91, "tensor": [[1.92, -0.21, 0], [0.21, 1.92, 0], [0, 0, 1.9]]}, {"site": "Ni2", "mean": 1.88, "tensor": [[1.92, 0.15, 0], [-0.15, 1.92, 0], [0, 0, 1.78]]}, {"site": "Fe", "mean": 4.11, "tensor": [[4.13, 0.84, 0], [-0.84, 4.13, 0], [0, 0, 4.07]]}, {"site": "O1", "mean": -2.18, "tensor": [[-2.43, 0.35, -0.66], [0.3, -1.97, -0.07], [-0.78, -0.1, -2.14]]}, {"site": "O2", "mean": -2.1, "tensor": [[-2.09, -0.31, 0.54], [-0.17, -2.08, 0.09], [0.62, 0.06, -2.12]]}], "infrared_active_frequencies_cm-1": [155, 184, 208, 226, 262, 289, 290, 302, 326, 389, 397, 432, 438, 497, 509, 522, 581, 610], "permittivity_that_each_adds": [0.26, 0.63, 0.63, 0.61, 0.09, 0.13, 0.95, 0.78, 1.57, 0.0, 0.63, 1.46, 0.38, 0.23, 0.27, 0.12, 0.16, 0.0], "other_optical_frequencies_cm-1": [], "highest_polar_longitudinal_frequency_cm-1": 626}, "structure": {"cell": {"a": 5.206, "c": 14.03}, "sites": [["Bi", "3a", 0, 0, 0], ["Ni", "3a", 0, 0, 0.2051], ["Ni", "3a", 0, 0, 0.7048], ["Fe", "3a", 0, 0, 0.4975], ["O", "9b", 0.0031, 0.693, 0.1052], ["O", "9b", 0.043, 0.367, 0.2698]], "relaxed_in": "r²SCAN+U (U = 2.4 eV on Ni and 2.5 eV on Fe)", "starting_structure": "a calculated one from the Alexandria database"}, "ground_state": {"method": "r²SCAN+U", "program": "dft", "energy_above_hull_meV_per_atom": 26, "magnetic_order": "ferrimagnetic"}, "notes_on_the_results": {"notes": ["Of the 8.90 that the ions add to the mean permittivity, 1.57 comes from the vibration at 326 cm⁻¹ (kinetic energy 87% O), 1.46 from that at 432 cm⁻¹ (91% O) and 0.95 from that at 290 cm⁻¹ (41% Ni, 29% Fe and 24% O). The lowest vibration that adds 0.1 or more is at 155 cm⁻¹ (47% Ni and 36% Bi), and adds 0.26. The polar vibrations' mean frequency, weighted by what each adds and taken over inverse squares, is 284 cm⁻¹.", "The lowest optical vibration's kinetic energy is 47% Ni and 36% Bi, and the highest one's 100% O.", "Where the gap without exact exchange is narrow or closed, as it is here, HSE06's electronic permittivity can be far off.", "For comparison, the crystal was relaxed again and calculated wholly in PBEsol, with a U of 3.5 eV on Fe and 6.2 eV on Ni. Its volume there is 0.1% larger. Its gap on the k-mesh is then 0.62 eV. That gives a mean electronic permittivity of 7.37 and a static one of 16.9, with the lowest vibration at 151 cm⁻¹. That relaxation, and any run in PBEsol with phonons or Berry phases, count in this record's times, but not in its values."]}, "run_times": {"this_property": ["r²SCAN+U finite-difference Γ-point phonons with their ground state (10 atoms, 6×6×6 k-mesh, spin-polarised): 2.2 min on 16 vCPUs (AMD EPYC).", "r²SCAN+U single point with Berry-phase polarisation (10 atoms, 7×7×7 k-mesh, spin-polarised): 40 s on 4 vCPUs (Intel Xeon).", "r²SCAN+U single point with Berry-phase polarisation, 20 runs (10 atoms, 7×7×7 k-mesh, spin-polarised): 14 to 26 s each on 16 vCPUs (AMD EPYC), summing to 6.2 min.", "HSE06 single point (10 atoms, 98 k-points, spin-polarised): 31 s on 16 vCPUs (AMD EPYC).", "HSE06 DFPT permittivity and Born charges with their ground state (10 atoms, 98 k-points, further k-points of its own for the field's response, spin-polarised): 7.1 min on 32 vCPUs (Intel Xeon).", "PBEsol+U single point, 3 runs (10 atoms, spin-polarised): from 10 s (98 k-points) to 31 s (8×8×8 k-mesh) on 4 vCPUs (AMD EPYC), summing to 61 s.", "PBEsol+U relaxation (10 atoms, 196 k-points, spin-polarised, 5 steps): 12 s on 16 vCPUs (AMD EPYC).", "PBEsol+U single point with band energies (10 atoms, 7×7×7 k-mesh, bands at 174 k-points, spin-polarised): 19 s on 16 vCPUs (AMD EPYC).", "PBEsol+U single point with band energies, 2 runs (10 atoms, 7×7×7 k-mesh, spin-polarised): 20 s (bands at 7 k-points) and 21 s (bands at 10 k-points) on 4 vCPUs (AMD EPYC).", "PBEsol+U DFPT Γ-point phonons, permittivity and Born charges with their ground state (10 atoms, 7×7×7 k-mesh, further k-points of its own for the field's response, spin-polarised): 96 s on 16 vCPUs (AMD EPYC).", "Together these used 6.9 vCPU-hours."]}}